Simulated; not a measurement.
{"formula": "Ba2MnZrS6", "space_group": "P2_1/c", "property": "Bader charges", "method": {"name": "r²SCAN, with Bader's analysis of the density", "program": "our DFT code", "known_error": "In our tests on over 100 crystals, our DFT code's and VASP's mean charges of an element differed by 0.01 e in the median, and by about 0.3 e at most, in perchlorates, where our DFT code's match a calculation with all the electrons."}, "notes": ["A Bader charge is not an oxidation state: in a salt it's usually smaller, and in an alloy it also counts how the atoms share the space.", "Our own script averages the atoms' charges, and gives any maximum of the density on a bond between two like atoms of a non-metal or metalloid to those atoms.", "Electrons between the atoms, as in an electride, count as an atom's unless the density has a maximum there.", "The remaining notes are on the crystal's structure and ground state.", "r²SCAN can give a metal moments that are too large, or that the real one lacks, and can choose the wrong order."], "caution": "The crystal's structure or ground state is in some doubt; see the notes after the results.", "structure": {"cell": {"a": 6.925, "b": 6.852, "c": 11.93, "beta": 125.35}, "sites": [["Ba", "4e", 0.2451, 0.0267, 0.7491], ["Mn", "2a", 0, 0, 0], ["Zr", "2d", 0.5, 0, 0.5], ["S", "4e", 0.1903, 0.2312, 0.4747], ["S", "4e", 0.2405, 0.7162, 0.4733], ["S", "4e", 0.2917, 0.5032, 0.7418]], "relaxed_in": "r²SCAN", "starting_structure": "a calculated one from the Alexandria database"}, "values": {"mean_charges_e": {"Ba": 1.52, "Mn": 1.39, "Zr": 2.14, "S": -1.1}, "mean_basin_volumes_Å3": {"Ba": 25.5, "Mn": 9.3, "Zr": 12.4, "S": 26.4}}, "ground_state": {"method": "r²SCAN", "program": "our DFT code", "energy_above_hull_meV_per_atom": 93, "magnetic_order": "antiferromagnetic"}, "notes_on_the_results": {"notes": ["The remaining notes are on the crystal's structure and ground state.", "The ground state's bands, in r²SCAN, touch or overlap only slightly, and that functional can close a real gap."]}, "run_times": {"this_property": ["Our DFT code, r²SCAN single point with Bader charges (40 atoms, 96 k-points, spin-polarised): 3.1 min on 16 vCPUs (AMD EPYC)."]}}